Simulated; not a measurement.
{"formula": "MgMn2O8", "space_group": "P-3m1", "property": "band gap", "method": {"name": "HSE06, without phonons or spin–orbit coupling, but for the values that name the coupling", "program": "dft", "known_error": "In our tests on eight compounds of Cr, Fe, Co or Ni without moments, HSE06's gap was always wider than the measured one, by 0.5 to 2.3 eV, about as much as it lay above plain r²SCAN's."}, "notes": ["HSE06's band edges were sought on its k-mesh, at points where the ground state's bands lie at or near their edges, and where its own levels pointed to a narrower gap. So a place that symmetry doesn't fix is usually taken from those bands, and is only rough.", "Coordinates of k are in the reciprocal axes of the conventional cell."], "caution": "The crystal's structure or ground state is in some doubt; see the notes after the results.", "structure": {"cell": {"a": 5.574, "c": 5.322}, "sites": [["Mg", "1a", 0, 0, 0], ["Mn", "2d", "1/3", "2/3", 0.3129], ["O", "2d", "1/3", "2/3", 0.6073], ["O", "6i", 0.1763, 0.8237, 0.2164]], "relaxed_in": "r²SCAN+rVV10", "starting_structure": "a guess, made by putting other elements into another crystal's structure, and relaxing or resizing it with learned potentials"}, "values": {"band_gap_eV": 2.74, "gap_type": "indirect", "valence_top_at": "near k = (0, 0.23, 0.16)", "conduction_bottom_at": "A", "least_direct_gap_eV": 2.84, "least_direct_gap_at": "A", "band_gap_with_spin_orbit_eV": 2.74}, "ground_state": {"method": "r²SCAN+rVV10", "program": "dft", "energy_above_hull_meV_per_atom": 225, "band_gap_eV": 1.75, "magnetic_order": "none"}, "notes_on_the_results": {"notes": ["Spin–orbit coupling doesn't change the gap in r²SCAN on this structure, and so is taken not to change HSE06's.", "The remaining notes are on the crystal's structure and ground state.", "The crystal's relaxation moved far from the starting structure."]}, "run_times": {"this_property": ["HSE06 single point with band energies (11 atoms, 80 k-points, bands at 5 k-points): 20 s on 16 vCPUs (AMD EPYC).", "r²SCAN single point, 2 runs (11 atoms): 7 s (80 k-points) and 9 s (336 k-points) on 4 vCPUs (AMD EPYC).", "r²SCAN single point with band energies, 3 runs (11 atoms, 80 k-points): from 6 s (bands at 11 k-points) to 11 s (bands at 76 k-points) on 4 vCPUs (AMD EPYC), summing to 24 s.", "r²SCAN+SOC single point with band energies (11 atoms, 80 k-points, with a search for the band edges over many further k-points): 7 s on 16 vCPUs (AMD EPYC).", "Together these used 9.9 vCPU-minutes.", "Of these, the runs added for a study of the band edges with spin–orbit coupling (methods run: r²SCAN, r²SCAN+SOC) used 4.5 vCPU-minutes.", "A calculation may also rest on runs that weren't added for it."]}}